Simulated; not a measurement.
{"formula": "Li2Fe2TiO5", "space_group": "P1", "property": "Bader charges", "method": {"name": "r²SCAN+U (U = 2.5 eV on Fe and 1.4 eV on Ti), with Bader's analysis of the density", "program": "our DFT code", "known_error": "In our tests on over 100 crystals, our DFT code's and VASP's mean charges of an element differed by 0.01 e in the median, and by about 0.3 e at most, in perchlorates, where our DFT code's match a calculation with all the electrons."}, "notes": ["A Bader charge is not an oxidation state: in a salt it's usually smaller, and in an alloy it also counts how the atoms share the space.", "Our own script averages the atoms' charges, and gives any maximum of the density on a bond between two like atoms of a non-metal or metalloid to those atoms.", "The remaining notes are on the crystal's structure and ground state.", "In our tests on oxides, the gap in r²SCAN with a U missed measured ones by 0.5 eV on average, and was about as often too wide as too narrow.", "r²SCAN+U can choose the wrong magnetic order, or give one to a crystal that really has none."], "caution": "The crystal's structure or ground state is in some doubt; see the notes after the results.", "values": {"mean_charges_e": {"Li": 0.9, "Fe": 1.44, "Ti": 2.34, "O": -1.4}, "mean_basin_volumes_Å3": {"Li": 2.8, "Fe": 8.9, "Ti": 6.9, "O": 12.4}}, "structure": {"cell": {"a": 5.14, "b": 5.15, "c": 7.836, "alpha": 71.06, "beta": 83.71, "gamma": 69.97}, "sites": [["Li", "1a", 0, 0, 0], ["Li", "1a", -0.0018, 0.1966, 0.6083], ["Li", "1a", 0.4942, 0.2634, 0.4159], ["Li", "1a", 0.5137, 0.6842, 0.6094], ["Fe", "1a", 0.0293, 0.6054, 0.8053], ["Fe", "1a", 0.5087, 0.485, 0.0158], ["Fe", "1a", 0.502, 0.8801, 0.2178], ["Fe", "1a", 0.9947, 0.3859, 0.212], ["Ti", "1a", 0.0161, 0.7806, 0.4151], ["Ti", "1a", 0.5089, 0.0881, 0.7977], ["O", "1a", 0.2313, 0.0126, 0.4196], ["O", "1a", 0.2444, 0.6218, 0.2252], ["O", "1a", 0.258, 0.4293, 0.609], ["O", "1a", 0.2693, 0.2171, 1.0021], ["O", "1a", 0.2673, 0.8551, 0.8097], ["O", "1a", 0.7249, 0.3254, 0.8149], ["O", "1a", 0.7484, 0.7609, 0.9935], ["O", "1a", 0.7484, 0.9437, 0.6118], ["O", "1a", 0.7757, 0.1181, 0.2283], ["O", "1a", 0.7692, 0.5698, 0.4129]], "relaxed_in": "r²SCAN+U (U = 2.5 eV on Fe and 1.4 eV on Ti)", "starting_structure": "a calculated one from the Materials Project"}, "ground_state": {"method": "r²SCAN+U", "program": "our DFT code", "energy_above_hull_meV_per_atom": 45, "magnetic_order": "antiferromagnetic"}, "notes_on_the_results": {"notes": ["The remaining notes are on the crystal's structure and ground state.", "Another structure of this formula, one from the Materials Project in space group P1 too but with its atoms arranged differently, lies 13 meV per atom below the crystal.", "The lowest calculated mixture of competing phases rests on the fitted energy of Fe, with which that metal's compounds are usually off by 0.1 eV for each of its atoms, and seldom by over 0.3. Alloys and other metal-rich compounds of Fe are left out in r²SCAN+U, and one of them might lower the mixture."]}, "run_times": {"this_property": ["Our DFT code, r²SCAN+U single point with Bader charges (40 atoms, 128 k-points, spin-polarised): 7.0 min on 16 vCPUs (Intel Xeon)."]}}